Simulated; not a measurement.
{"formula": "K3LiRhO4", "space_group": "C2/c", "property": "altermagnetism and spin splitting", "method": {"name": "r²SCAN", "program": "dft", "known_error": "Its classing of a given order agreed with a second analysis for all 137 antiferromagnets in our tests, so it is as sure as the calculated order and structure."}, "notes": ["In the calculated order, spins are opposed in all of the Rh–Rh pairs at 5.40 Å and in none at 5.62 Å. The real crystal's pattern can be another.", "The remaining notes are on the crystal's structure and ground state.", "r²SCAN can choose the wrong magnetic order, or give one to a crystal that really has none."], "caution": "The crystal's structure or ground state is in some doubt; see the notes after the results.", "structure": {"cell": {"a": 10.67, "b": 9.595, "c": 5.847, "beta": 104.56}, "sites": [["K", "4e", 0, 0.0955, 0.25], ["K", "8f", 0.1551, 0.4106, 0.4771], ["Li", "4e", 0, 0.7696, 0.25], ["Rh", "4c", 0.25, 0.25, 0], ["O", "8f", 0.0892, 0.3234, 0.0304], ["O", "8f", 0.1573, 0.1381, 0.741]], "relaxed_in": "r²SCAN", "starting_structure": "a calculated one from the Open Quantum Materials Database"}, "values": {"is_altermagnet": false, "largest_spin_moment_within_a_sphere_μB": 1.34, "best_other_order_less_best_altermagnet_meV_per_magnetic_atom": -0.8}, "ground_state": {"method": "r²SCAN", "program": "dft", "energy_above_hull_meV_per_atom": 0, "magnetic_order": "antiferromagnetic"}, "notes_on_the_results": {"notes": ["It isn't an altermagnet, since a translation takes one spin's atoms to the other's, which makes the two spins' bands the same at every k-point. Of the orders that were searched, the best altermagnet lies 0.8 meV per Rh higher. That compares the best order of each sort on the structure and k-points of the search's rougher runs, and so leaves out what each gains by relaxing.", "The remaining notes are on the crystal's structure and ground state.", "Without a U, the gap in r²SCAN of a compound with moments on an open d shell can be several times too narrow.", "The ground state leaves out spin–orbit coupling, which is strong on Rh, and can change or remove the moments, and with them the order and any gap."]}}